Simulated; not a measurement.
{"formula": "CaFe3(CO3)4", "space_group": "R3", "property": "Bader charges", "method": {"name": "r²SCAN+U (U = 2.5 eV on Fe), with Bader's analysis of the density", "program": "our DFT code", "known_error": "In our tests on over 100 crystals, our DFT code's and VASP's mean charges of an element differed by 0.01 e in the median, and by about 0.3 e at most, in perchlorates, where our DFT code's match a calculation with all the electrons."}, "notes": ["A Bader charge is not an oxidation state: in a salt it's usually smaller, and in an alloy it also counts how the atoms share the space.", "Our own script averages the atoms' charges, and gives any maximum of the density on a bond between two like atoms of a non-metal or metalloid to those atoms.", "The remaining notes are on the crystal's structure and ground state.", "In our tests on oxides, the gap in r²SCAN with a U missed measured ones by 0.5 eV on average, and was about as often too wide as too narrow.", "r²SCAN+U can choose the wrong magnetic order, or give one to a crystal that really has none.", "With a U, an order of the d orbitals can distort a crystal far more than it really does."], "caution": "The crystal's structure or ground state is in some doubt; see the notes after the results.", "structure": {"cell": {"a": 9.598, "c": 7.982}, "sites": [["Ca", "3a", 0, 0, 0], ["Fe", "9b", 0.0066, 0.5422, 0.0175], ["C", "3a", 0, 0, 0.519], ["C", "9b", 0.1264, 0.3337, 0.8533], ["O", "9b", 0.0151, 0.6, 0.5403], ["O", "9b", 0.1288, 0.4531, 0.4991], ["O", "9b", 0.1346, 0.1331, 0.5192], ["O", "9b", 0.1405, 0.4733, 0.8568]], "relaxed_in": "r²SCAN+U (U = 2.5 eV on Fe)", "starting_structure": "a calculated one from the Alexandria database"}, "values": {"mean_charges_e": {"Ca": 1.67, "Fe": 1.56, "C": 2.38, "O": -1.32}, "mean_basin_volumes_Å3": {"Ca": 12.1, "Fe": 9.8, "C": 3.0, "O": 13.2}}, "ground_state": {"method": "r²SCAN+U", "program": "our DFT code", "energy_above_hull_meV_per_atom": 18, "magnetic_order": "antiferromagnetic"}, "notes_on_the_results": {"notes": ["The remaining notes are on the crystal's structure and ground state.", "The crystal's relaxation began in space group R32 with 20 atoms in the primitive cell, and didn't keep that symmetry."]}, "run_times": {"this_property": ["Our DFT code, r²SCAN+U single point with Bader charges (40 atoms, 88 k-points, spin-polarised): 2.3 min on 16 vCPUs (AMD EPYC)."]}}